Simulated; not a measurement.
{"formula": "C6H4N3NaO3S", "space_group": "P2_1/c", "property": "spin–orbit splittings at the band edges", "method": {"name": "r²SCAN with spin–orbit coupling", "program": "dft", "known_error": "In our tests on 11 semiconductors with no atom heavier than tellurium, r²SCAN's split-off energies were typically 5% under the measured ones (in Carrier and Wei, arXiv:cond-mat/0403409), while its gaps are usually too narrow, and its spin splittings have had only one test against measurement (Sakano et al., arXiv:1205.3005)."}, "notes": ["The bands, and so the gap, were made self-consistent with spin–orbit coupling, with no atom moved.", "The crystal has an inversion, which with time reversal keeps every level twofold, so no band's spins are split.", "Coordinates of k are in the reciprocal axes of the conventional cell.", "The remaining notes are on the crystal's structure and ground state.", "The gap in r²SCAN+rVV10 is typically 20 to 30% too narrow, by our tests."], "structure": {"cell": {"a": 17.652, "b": 8.207, "c": 5.813, "beta": 92.23}, "sites": [["Na", "4e", 0.0185, 0.1866, 0.1328], ["C", "4e", 0.1957, 0.5036, 0.2415], ["C", "4e", 0.2117, 0.586, 0.4475], ["C", "4e", 0.2521, 0.0822, 0.6322], ["C", "4e", 0.2847, 0.5842, 0.5437], ["C", "4e", 0.3253, 0.0851, 0.7291], ["C", "4e", 0.3415, 0.0018, 0.9347], ["O", "4e", 0.0539, 0.0558, 0.8113], ["O", "4e", 0.0804, 0.672, 0.0696], ["O", "4e", 0.1005, 0.1067, 0.4308], ["N", "4e", 0.4166, 0.0126, 0.0247], ["N", "4e", 0.4336, 0.5685, 0.6971], ["N", "4e", 0.4567, 0.6371, 0.8533], ["H", "4e", 0.1673, 0.651, 0.5323], ["H", "4e", 0.2385, 0.1472, 0.4738], ["H", "4e", 0.297, 0.6482, 0.7043], ["H", "4e", 0.3701, 0.1518, 0.6483], ["S", "4e", 0.1015, 0.5042, 0.1267]], "relaxed_in": "r²SCAN+rVV10", "starting_structure": "a measured one from the Crystallography Open Database"}, "values": {"r²SCAN_gap_without_the_coupling_eV": 3.57, "r²SCAN_gap_with_the_coupling_eV": 3.57, "valence_top_at": "zone-boundary point k = (0.5, 0, 0)", "conduction_bottom_at": "Γ", "valence_spin_splitting_meV": 0, "valence_spin_splitting_coefficient_α_eV_Å": 0, "conduction_spin_splitting_meV": 0, "conduction_spin_splitting_coefficient_α_eV_Å": 0}, "ground_state": {"method": "r²SCAN+rVV10", "program": "dft", "energy_above_hull_meV_per_atom": 307, "magnetic_order": "none"}, "notes_on_the_results": {"notes": ["Without the coupling, neither edge is a threefold level that lies clear of the other bands, so no split-off energy is given."]}, "run_times": {"this_property": ["r²SCAN single point, 2 runs (72 atoms): 9 s (12 k-points) and 20 s (56 k-points) on 16 vCPUs (AMD EPYC).", "r²SCAN single point with band energies, 2 runs (72 atoms, 12 k-points): 12 s (bands at 10 k-points) and 19 s (bands at 27 k-points) on 16 vCPUs (AMD EPYC).", "r²SCAN+SOC single point with band energies (72 atoms, 12 k-points, with a search for the band edges over many further k-points): 37 s on 16 vCPUs (AMD EPYC).", "Together these used 26 vCPU-minutes."]}}